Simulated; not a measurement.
{"material": "YRu2Si2", "structure_type": "ThCr2Si2 type", "space_group": "I4/mmm (139)", "method": "Plane-wave PAW DFT, on a perfect, fully ordered crystal. r²SCAN, PBEsol and RPBE each relaxed it at 0 K within its space group, and searched its primitive cell for a lower electronic or magnetic state. Each keeps its own lattice. The main method is r²SCAN, whose lattice and moments any further method takes, with no such search. Spin–orbit coupling is left out unless it's named. Each film or square line is a flawless single crystal at 295 K, with the bulk's bands, and with walls that are assumed to scatter every electron diffusely. Grain boundaries, liners, surface states and confinement are left out, so the narrowest widths only show that model's limit. It's solved in the relaxation-time approximation, in which each state takes the transport time of the nearest patch of the Fermi surface in the bulk's full Boltzmann solution for scattering by phonons. A mean is over 192 evenly spread orientations, as for long grains in series.", "lab_check": "This model passed its lab check on elemental metals' films. With diffuse faces the main method differed from 16 measured rises in resistivity of thin single-crystal films, of 6 elemental metals and nearly all from one laboratory, by 39% on average (12 too low), where our limit for passing is 50%, and gave about half of the one magnet's. It differed from 12 less certain values by a factor of 1.5 on average. An earlier study of this model missed a stricter limit on more films. Lines are unchecked. No compound has a firm check.", "conventional_cell_by_method": {"r²SCAN": {"a_A": 4.1651, "c_A": 9.5392}, "PBEsol": {"a_A": 4.1348, "c_A": 9.5108}, "RPBE": {"a_A": 4.2009, "c_A": 9.6577}}, "primitive_cell_in_r²SCAN": {"vectors_A": [[-2.0825, 2.0825, 4.7696], [2.0825, -2.0825, 4.7696], [2.0825, 2.0825, -4.7696]], "fractional_sites": [["Y", 0.0, 0.0, 0.0], ["Si", 0.367, 0.367, 0.0], ["Si", 0.633, 0.633, 0.0], ["Ru", 0.25, 0.75, 0.5], ["Ru", 0.75, 0.25, 0.5]]}, "largest_difference_from_a_fuller_solution_on_the_Cartesian_axes_at_5_to_20_nm_percent": {"r²SCAN": 0.7, "PBEsol": 0.7, "RPBE": 0.5, "r²SCAN with spin–orbit coupling": 0.6}, "widths_nm": [2, 3, 4, 5, 7, 10, 15, 20, 30, 50], "mean_resistivity_uohm_cm": {"r²SCAN": {"bulk": 16.0, "film": [47.4, 37.8, 32.7, 29.5, 25.7, 22.8, 20.4, 19.2, 18.1, 17.2], "line": [84.7, 62.0, 50.5, 43.5, 35.5, 29.5, 24.7, 22.4, 20.1, 18.4]}, "PBEsol": {"bulk": 15.8, "film": [45.6, 36.5, 31.6, 28.6, 25.0, 22.2, 20.0, 18.8, 17.7, 16.9], "line": [80.5, 59.1, 48.3, 41.7, 34.2, 28.5, 24.0, 21.8, 19.7, 18.0]}, "RPBE": {"bulk": 17.2, "film": [49.3, 39.5, 34.3, 31.0, 27.1, 24.1, 21.7, 20.5, 19.3, 18.4], "line": [86.8, 63.8, 52.2, 45.1, 37.0, 30.8, 26.0, 23.7, 21.4, 19.6]}, "r²SCAN with spin–orbit coupling": {"bulk": 16.1, "film": [47.5, 37.9, 32.8, 29.6, 25.8, 22.9, 20.5, 19.3, 18.2, 17.3], "line": [84.7, 62.0, 50.6, 43.6, 35.6, 29.5, 24.8, 22.5, 20.2, 18.5]}}, "least_and_most_of_the_orientations_tried_in_r²SCAN_uohm_cm": {"film": {"5 nm": [18.6, 39.0], "10 nm": [14.9, 28.6], "20 nm": [12.9, 23.2]}, "line": {"5 nm": [28.5, 58.9], "10 nm": [19.3, 38.0], "20 nm": [14.9, 27.6]}}, "by_top_face_in_r²SCAN_uohm_cm": {"(001), with the current along [100]": {"film": {"5 nm": 33.9, "10 nm": 26.5, "20 nm": 22.4}, "line": {"5 nm": 58.6, "10 nm": 37.7, "20 nm": 27.4}}, "(001), with the current at right angles to [100]": {"film": {"5 nm": 33.9, "10 nm": 26.5, "20 nm": 22.4}, "line": {"5 nm": 58.6, "10 nm": 37.7, "20 nm": 27.4}}, "(100), with the current along [010]": {"film": {"5 nm": 36.5, "10 nm": 27.8, "20 nm": 22.9}, "line": {"5 nm": 58.6, "10 nm": 37.7, "20 nm": 27.4}}, "(100), with the current at right angles to [010]": {"film": {"5 nm": 18.6, "10 nm": 14.9, "20 nm": 12.9}, "line": {"5 nm": 28.5, "10 nm": 19.3, "20 nm": 14.9}}, "(110), with the current along [1-11]": {"film": {"5 nm": 22.2, "10 nm": 17.6, "20 nm": 15.2}, "line": {"5 nm": 34.0, "10 nm": 23.2, "20 nm": 17.9}}, "(110), with the current at right angles to [1-11]": {"film": {"5 nm": 25.3, "10 nm": 20.9, "20 nm": 18.6}, "line": {"5 nm": 43.9, "10 nm": 29.8, "20 nm": 22.8}}, "(101), with the current along [010]": {"film": {"5 nm": 39.0, "10 nm": 28.6, "20 nm": 23.2}, "line": {"5 nm": 58.9, "10 nm": 38.0, "20 nm": 27.6}}, "(101), with the current at right angles to [010]": {"film": {"5 nm": 21.6, "10 nm": 16.9, "20 nm": 14.5}, "line": {"5 nm": 29.6, "10 nm": 21.0, "20 nm": 16.5}}, "(111), with the current along [1-10]": {"film": {"5 nm": 27.3, "10 nm": 23.1, "20 nm": 20.8}, "line": {"5 nm": 41.6, "10 nm": 30.5, "20 nm": 24.5}}, "(111), with the current at right angles to [1-10]": {"film": {"5 nm": 19.5, "10 nm": 15.8, "20 nm": 13.7}, "line": {"5 nm": 30.0, "10 nm": 20.5, "20 nm": 15.8}}}, "mean_resistivity_of_a_10_nm_line": {"range_across_methods_as_percent_of_their_mean": 8.0, "over_copper's_in_the_same_functional": {"r²SCAN": 3.63, "PBEsol": 3.55, "RPBE": 3.55, "r²SCAN with spin–orbit coupling": 3.64}}, "mean_resistivity_of_a_5_nm_line": {"range_across_methods_as_percent_of_their_mean": 7.7, "over_copper's_in_the_same_functional": {"r²SCAN": 3.0, "PBEsol": 2.91, "RPBE": 2.92, "r²SCAN with spin–orbit coupling": 3.01}}, "run_times": ["r²SCAN relaxation of the crystal, with a search for lower electronic states, in the DFT code (5 atoms): 260 s on 32 vCPUs (AMD EPYC).", "PBEsol relaxation of the crystal, with a search for lower electronic states, in the DFT code (5 atoms): 158 s on 32 vCPUs (AMD EPYC).", "RPBE relaxation of the crystal, with a search for lower electronic states, in the DFT code (5 atoms): 127 s on 32 vCPUs (AMD EPYC).", "r²SCAN phonons and phonon-limited resistivity, in the DFT code (5 atoms): 802 s on 32 vCPUs (AMD EPYC).", "PBEsol phonons and phonon-limited resistivity, in the DFT code (5 atoms): 581 s on 32 vCPUs (Intel Xeon).", "RPBE phonons and phonon-limited resistivity, in the DFT code (5 atoms): 718 s on 32 vCPUs (AMD EPYC).", "r²SCAN with spin–orbit coupling phonons and phonon-limited resistivity, in the DFT code (5 atoms): 353 s on one H100."]}